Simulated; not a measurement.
{"formula": "CdSn2O2BrCl", "space_group": "Cm", "property": "band gap", "method": {"name": "HSE06, without phonons or spin–orbit coupling, but for the values that name the coupling", "program": "dft", "known_error": "In our tests on 31 oxides and halides of Zn, Cd, Ga, In, Ge, Sn or Sb, HSE06's gap was nearly always narrower than the measured one, by 0.55 eV on average."}, "notes": ["HSE06's band edges were sought on its k-mesh, at points where the ground state's bands lie at or near their edges, and where its own levels pointed to a narrower gap. So a place that symmetry doesn't fix is usually taken from those bands, and is only rough.", "The change that spin–orbit coupling makes to the gap is from HSE06 made self-consistent with it.", "Coordinates of k are in the reciprocal axes of the conventional cell."], "structure": {"cell": {"a": 12.541, "b": 3.683, "c": 8.18, "beta": 126.27}, "sites": [["Cd", "2a", 0, 0, 0], ["Sn", "2a", 0.1789, 0, 0.7738], ["Sn", "2a", 0.818, 0, 0.2153], ["O", "2a", 0.1997, 0, 0.0573], ["O", "2a", 0.7975, 0, 0.9346], ["Br", "2a", 0.4114, 0, 0.6929], ["Cl", "2a", 0.5767, 0, 0.277]], "relaxed_in": "r²SCAN+rVV10", "starting_structure": "a calculated one from the Open Quantum Materials Database"}, "values": {"band_gap_eV": 2.84, "gap_type": "indirect", "valence_top_at": "near k = (0.99, 0.27, −0.49)", "conduction_bottom_at": "near k = (0.9, 0, −0.57)", "least_direct_gap_eV": 2.98, "least_direct_gap_at": "near k = (0.94, 0, −0.55)", "band_gap_with_spin_orbit_eV": 2.82, "least_direct_gap_with_spin_orbit_eV": 2.96}, "ground_state": {"method": "r²SCAN+rVV10", "program": "dft", "energy_above_hull_meV_per_atom": 60, "band_gap_eV": 2.34, "band_gap_with_spin_orbit_eV": 2.32, "magnetic_order": "none"}, "run_times": {"this_property": ["HSE06 single point with band energies, 2 runs (7 atoms): 17 s (24 k-points, bands at 3 k-points) and 33 s (72 k-points, bands at 5 k-points) on 16 vCPUs (Intel Xeon).", "HSE06+SOC single point with band energies (7 atoms, 24 k-points, bands at 3 k-points): 54 s on 16 vCPUs (AMD EPYC).", "Together these used 28 vCPU-minutes."]}}